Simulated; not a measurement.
{"reaction": "GeH3(OiPr) → GeH3(OH) + propene", "what": "Loss of an alkene from OiPr in isopropoxygermane, in the gas", "ligands": {"OiPr": "isopropoxo", "OH": "hydroxo"}, "about": "Each species is calculated as one uncharged molecule in vacuum, in its lowest form found, whatever its form in a real solid, liquid or vapour. Molecules are chosen to fill series, and some have never been made.", "series": ["Loss of an alkene from OiPr in MH3(OiPr), in the gas", "Loss of an alkene from X in GeH3X, in the gas", "Loss of an alkene from OiPr in Ge(OiPr)Z3, in the gas"], "method": {"program": "The DFT code, in Gaussian basis sets, with all electrons and scalar relativity (X2C).", "structures": "Shapes, conformers and spins were searched with the learned potential OrbMol-v2. The lowest few of each spin were then relaxed in PBE0-D3(BJ), which also gave the harmonic vibrations. That used x2c-TZVPPall on C and H, and the energies' basis on other atoms.", "energies": "Single points on those structures, each with a search for lower electronic states, in x2c-TZVPPall (quadruple zeta from K on) with added diffuse functions, and with no counterpoise correction. Open shells are unrestricted, and so is a singlet where that lowers it. Each species has the spin that is lowest in ωB97M-V, which is the main method. ωB97M(2) is a double hybrid.", "CCSD(T)": "On restricted Hartree–Fock orbitals, in x2c-TZVPPall, plus MP2's change on going to x2c-QZVPPall with added diffuse functions. Hf to Hg instead have cc-pwCVTZ-PP and cc-pwCVQZ-PP, with core potentials. The valence is correlated, with any shells just under it, and the rest is frozen. It isn't extrapolated to a complete basis.", "thermal_terms": "An ideal gas at 1 bar, of rigid rotors with PBE0-D3(BJ)'s unscaled harmonic vibrations. The entropy of modes under about 100 cm⁻¹ is damped by Grimme's formula. Only one conformer counts, so entropies and free energies of floppy molecules are rough. All the methods share these terms, and the spin–orbit shift.", "charges_and_bond_orders": "Intrinsic charges and spin populations come from the DFT code's own form of intrinsic atomic orbitals, and bond orders are Wiberg–Mayer indices in similar orbitals.", "spin_orbit_coupling": "Only degenerate radicals' first-order lowering is counted, from their PBE0 orbitals, or for a free atom from the DFT code's built-in PBE atom."}, "check_against_measurements": "This kind of step is unchecked, as the check had no such case. On 16 measured enthalpies of reductive elimination (of H2, CH4, SiH4 or a halogen, mostly from groups 13 and 14), ωB97M-V is off by a mean of 11 kJ/mol (3.7%), and passes the marks that were set beforehand.", "check_of_the_search": "Of 139 random reactions that were searched again, with 2.5 times the effort and other random starts, 0 of 263 species and 2 of 32 saddles came out over 4 kJ/mol lower. The largest fall in a barrier was 41 kJ/mol (13%). The reaction enthalpies moved by a mean of 0.1 kJ/mol (0.04%). That leaves out 1 whose repeat hadn't ended.", "products_less_reactants": {"enthalpy_at_298_K_kJ_per_mol": {"ωB97M-V": 61.5, "PBE0-D3(BJ)": 69.4, "r²SCAN-D4": 65.3, "ωB97M(2)": 63.7, "CCSD(T)": 59.0}, "agreement": "The 5 values agree on its sign. They span 10 kJ/mol, or 17% of ωB97M-V's.", "its_parts_kJ_per_mol": {"ωB97M-V electronic energy": 71.6, "spin–orbit shift": 0.0, "PBE0-D3(BJ) zero-point energy": -13.4, "heating to 298 K": 3.3}, "PBE0-D3(BJ)_entropy_at_298_K_J_per_mol_K": 169, "ωB97M-V_Gibbs_energy_at_1_bar_kJ_per_mol": {"298 K": 11, "500 K": -25, "700 K": -60}, "D3(BJ)_dispersion's_part_of_PBE0's_value_kJ_per_mol": 9.6}, "barrier": {"path": "One step, in the reactant's spin, in which a hydrogen moves from the alkyl group's second carbon to the ligand's donor atom, whose bond to that group breaks. No other mechanism was searched, and one may be faster.", "search": "It's the lowest found in 16 tries with the learned potential OrbMol-v2, refined in PBE0-D3(BJ). Only the potential's own saddle, which lies close by, was followed downhill to both sides.", "check_against_measurements": "This kind of step is unchecked, as the check had no such case. A check on 9 measured activation energies (of β-hydride elimination from alkyls of B, Al and Ga, and of the decay of SiH4, Si2H6 and GeH4) missed its marks, as only 5 gave a saddle in PBE0. With ωB97M-V added for such saddles, 9 of the same cases give one, and ωB97M-V is off by a mean of 10 kJ/mol (6.3%), and most on Si2H6, whose saddle lies under its products. Its changes between like molecules are 83% off, and too few are clear for a verdict.", "from_the_separate_reactants_to_the_saddle_without_tunnelling": {"enthalpy_at_298_K_kJ_per_mol": {"ωB97M-V": 255.1, "PBE0-D3(BJ)": 247.7, "r²SCAN-D4": 232.2, "ωB97M(2)": 255.9, "CCSD(T)": 259.4}, "agreement": "The 5 values agree on its sign. They span 27 kJ/mol, or 11% of ωB97M-V's.", "its_parts_kJ_per_mol": {"ωB97M-V electronic energy": 275.7, "spin–orbit shift": 0.0, "PBE0-D3(BJ) zero-point energy": -21.7, "heating to 298 K": 1.1}, "PBE0-D3(BJ)_entropy_at_298_K_J_per_mol_K": 9, "ωB97M-V_Gibbs_energy_at_1_bar_kJ_per_mol": {"298 K": 252, "500 K": 251, "700 K": 250}, "D3(BJ)_dispersion's_part_of_PBE0's_value_kJ_per_mol": 0.5}, "saddle_in_PBE0-D3(BJ)": {"imaginary_wavenumber_cm⁻¹": 1836, "breaking": [{"bond": "C–H", "length_Å": 1.349, "order": 0.43}, {"bond": "O–C", "length_Å": 1.962, "order": 0.41}], "forming": [{"bond": "O–H", "length_Å": 1.291, "order": 0.35}], "moving_hydrogen's_intrinsic_charge_e": 0.34, "centre's_intrinsic_charge_e": 0.72, "atoms_Å": "Ge 0.000 0.000 0.000; H -0.606 -0.846 1.126; H -1.138 0.598 -0.845; H 0.906 -0.858 -0.885; C 1.332 3.695 0.609; C 0.422 3.039 1.461; C 0.691 2.814 2.901; O 0.956 1.305 0.716; H 0.942 4.224 -0.252; H 1.480 2.397 0.269; H 2.244 4.087 1.046; H -0.614 2.963 1.146; H 0.137 1.966 3.297; H 0.382 3.714 3.445; H 1.756 2.664 3.075"}}, "rates": {"method": "Transition-state theory for this one path, with no tunnelling or recrossing. It's capped where the step or its reverse would outrun the collisions of hard spheres 5 Å across. It's the forward rate alone, in the high-pressure limit, so a small molecule at a reactor's pressure can be far slower, and a surface far faster. The rates aren't checked against measurements, and an error of 10 kJ/mol changes one 8-fold at 300 °C. The methods share their entropies, whose error can be tenfold too, and isn't in the spread.", "200 °C": {"log10_of_the_rate_per_s": {"ωB97M-V": -14.8, "PBE0-D3(BJ)": -14.0, "r²SCAN-D4": -12.3, "ωB97M(2)": -14.9, "CCSD(T)": -15.3}, "spread_across_methods_in_powers_of_ten": 3.0, "in_ωB97M-V": {"set_by": "the saddle", "ΔH_kJ_per_mol": 256, "log10_of_the_prefactor_of_exp(−ΔH/RT)_per_s": 13.5}}, "300 °C": {"log10_of_the_rate_per_s": {"ωB97M-V": -9.8, "PBE0-D3(BJ)": -9.1, "r²SCAN-D4": -7.7, "ωB97M(2)": -9.9, "CCSD(T)": -10.2}, "spread_across_methods_in_powers_of_ten": 2.5, "in_ωB97M-V": {"set_by": "the saddle", "ΔH_kJ_per_mol": 256, "log10_of_the_prefactor_of_exp(−ΔH/RT)_per_s": 13.5}}, "400 °C": {"log10_of_the_rate_per_s": {"ωB97M-V": -6.3, "PBE0-D3(BJ)": -5.7, "r²SCAN-D4": -4.5, "ωB97M(2)": -6.4, "CCSD(T)": -6.6}, "spread_across_methods_in_powers_of_ten": 2.1, "in_ωB97M-V": {"set_by": "the saddle", "ΔH_kJ_per_mol": 257, "log10_of_the_prefactor_of_exp(−ΔH/RT)_per_s": 13.6}}}, "species": [{"species": "GeH3(OiPr)", "name": "isopropoxygermane", "formula": "C3H10GeO", "spin": "singlet", "starts_relaxed": {"by the learned potential": 24, "by DFT, until clearly higher": 3}, "in_PBE0-D3(BJ)": {"bonds_to_the_centre": [{"ligand": "H", "count": 1, "distances_Å": {"Ge–H": 1.522}, "bond_order": 0.96, "relaxed_force_constant_N_per_m": 277, "ligand's_intrinsic_charge_e": -0.08}, {"ligand": "H", "count": 2, "distances_Å": {"Ge–H": 1.533}, "bond_order": 0.93, "relaxed_force_constant_N_per_m": 263, "ligand's_intrinsic_charge_e": -0.12}, {"ligand": "OiPr", "count": 1, "distances_Å": {"Ge–O": 1.775}, "bond_order": 0.8, "relaxed_force_constant_N_per_m": 380, "ligand's_intrinsic_charge_e": -0.43}], "angles_degrees": {"H–Ge–H": [110, 111, 112], "H–Ge–O": [105, 108, 111]}, "centre's_charge_e": {"intrinsic": 0.74, "Bader": 1.68}, "dipole_moment_D": 1.1, "highest_filled_level_eV": -7.65, "orbital_gap_eV": 7.44, "zero_point_energy_kJ_per_mol": 318.8, "entropy_at_298_K_J_per_mol_K": 367, "strongest_harmonic_infrared_bands_[cm⁻¹,km/mol]": [[842, 203], [1016, 64], [1164, 105], [2130, 213], [2184, 106]], "atoms_Å": "Ge 0.000 0.000 0.000; H -0.149 -1.448 0.444; H -1.341 0.633 -0.391; H 0.992 0.121 -1.161; C 1.587 2.905 0.607; C 0.537 2.263 1.495; C 0.706 2.659 2.946; O 0.609 0.847 1.436; H 1.451 2.626 -0.440; H 2.584 2.585 0.918; H 1.535 3.994 0.672; H -0.458 2.590 1.156; H -0.058 2.184 3.562; H 0.627 3.742 3.063; H 1.685 2.341 3.308"}}, {"species": "GeH3(OH)", "name": "hydroxygermane", "formula": "H4GeO", "spin": "singlet", "starts_relaxed": {"by the learned potential": 24, "by DFT, until clearly higher": 3}, "in_PBE0-D3(BJ)": {"bonds_to_the_centre": [{"ligand": "H", "count": 2, "distances_Å": {"Ge–H": 1.532}, "bond_order": 0.93, "relaxed_force_constant_N_per_m": 265, "ligand's_intrinsic_charge_e": -0.12}, {"ligand": "H", "count": 1, "distances_Å": {"Ge–H": 1.521}, "bond_order": 0.96, "relaxed_force_constant_N_per_m": 279, "ligand's_intrinsic_charge_e": -0.09}, {"ligand": "OH", "count": 1, "distances_Å": {"Ge–O": 1.78}, "bond_order": 0.81, "relaxed_force_constant_N_per_m": 380, "ligand's_intrinsic_charge_e": -0.44}], "angles_degrees": {"H–Ge–H": [110, 112], "H–Ge–O": [104, 110]}, "centre's_charge_e": {"intrinsic": 0.76, "Bader": 1.68}, "dipole_moment_D": 1.49, "highest_filled_level_eV": -8.44, "orbital_gap_eV": 7.97, "zero_point_energy_kJ_per_mol": 96.1, "entropy_at_298_K_J_per_mol_K": 272, "strongest_harmonic_infrared_bands_[cm⁻¹,km/mol]": [[159, 90], [695, 122], [872, 110], [2136, 241], [2191, 94]], "atoms_Å": "Ge 0.000 0.000 0.000; H 0.223 -1.079 -1.064; H 0.047 1.397 -0.600; H -1.320 -0.255 0.734; O 1.348 -0.016 1.163; H 1.429 -0.851 1.625"}}, {"species": "propene", "name": "propene", "formula": "C3H6", "smiles": "C=CC", "spin": "singlet"}], "run_times": ["search over shapes, conformers and spins, with the learned potential OrbMol-v2, 3 runs (6 to 15 atoms): 17 to 70 s each on 4 vCPUs (AMD EPYC).", "PBE0-D3(BJ) relaxations and vibrations, in the DFT code, 3 runs (6 to 15 atoms): 12 to 147 s each on 4 vCPUs (AMD EPYC).", "single points in four functionals, with PBE0's charges and bond orders, in the DFT code, 4 runs (6 to 15 atoms): 27 to 123 s each on 4 vCPUs (AMD EPYC).", "CCSD(T) in a triple-zeta basis, and MP2 in a quadruple-zeta one, in the DFT code, 2 runs (15 atoms): 76 to 79 s each on 16 vCPUs (AMD EPYC).", "CCSD(T) in a triple-zeta basis, and MP2 in a quadruple-zeta one, in the DFT code, 2 runs (6 to 9 atoms): 6 to 7 s each on 8 vCPUs (AMD EPYC).", "search for the saddle point, with the learned potential OrbMol-v2 (15 atoms): 293 s on 4 vCPUs (AMD EPYC).", "PBE0-D3(BJ) saddle search and vibrations, in the DFT code (15 atoms): 126 s on 4 vCPUs (AMD EPYC)."]}